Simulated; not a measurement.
{"material": "amorphous SiO₂/largely crystalline HfO₂ with an oxide layer of 50% Ga and 50% Yb", "family": "dipole layers between amorphous silica and largely crystalline hafnia", "design": {"dopant": "Ga", "codopant": "Yb", "share": 50}, "added_cations_1e14_per_cm2": {"Ga": 3.63, "Yb": 3.63}, "method": "Learned potentials made this structure. NEP89 quenched the two films, and PET-MAD relaxed them, and then, with every mass set to 25 u, melted the middle of the stack at 5000 K, held it at 3200 K for 4.5 ps, cooled it to 1400 K in 9 ps and then to 100 K, and relaxed it. r²SCAN in VASP at 420 eV (PAW, Γ point, dipole correction) then relaxed it for up to 12 steps, towards 0.12 eV/Å. Atoms tagged 0 stayed where the potentials put them, and those tagged 2 moved as one body. A threshold shift is the vacuum step of a blank, which is the same stack with a layer of HfO₂, less this stack's. The learned potential is poor for open 4f shells, so it melted Lu in place of Yb, and only the DFT relaxation tells the two apart. There Yb is trivalent, with its 4f electrons held in the core, so their levels are left out of the gap. Our DFT code has no PAW file of Eu, Gd or Yb with 4f in the core, so VASP calculated these cells. The undoped ones are our DFT code's.", "check_against_measurements": "This method missed its check: for six elements, differences between mean shifts were 0.32 V off, where 0.25 was allowed and predicting no change gives 0.44. That supports a large change's direction, and not its size. The other quantities are unchecked. No measured shift was compared for Ga. No measured shift was compared for Yb.", "limits": "There is no silicon channel, gate metal or fixed charge, and the layer was put at the interface by hand. The potentials have no explicit long-range electrostatics. PET-MAD's energies favour large dipoles more than r²SCAN's do, so it probably exaggerates differences between layers. The slab's free faces can set its gap. The melt's height is fixed by an assumed volume for each oxide, which the added thickness mostly repeats.", "note": "This is one small glass. Its step scatters from glass to glass by 0.6 to 1.2 V, depending on the layer, so only the mean of many is a prediction. A state's shares are of its weight inside VASP's PAW spheres, and another division would give other shares.", "zero_of_the_shifts": "The blank only adds HfO₂ to HfO₂, which should shift nothing, yet its vacuum step lies 0.26 ± 0.05 V from that of the stack with no layer, for an unknown cause. So the zero of these shifts is unsure by about that much, and those from the blank were mostly more negative than the measured ones.", "threshold_shift_of_all_cells_V": {"mean": 0.029, "standard_error": 0.077, "cells": 128, "mean_from_the_stack_with_no_layer": 0.294}, "r2SCAN": {"vacuum_step_hafnia_less_silica_eV": -1.404, "slab_gap_eV": 3.901, "highest_filled_state_shares": {"O": 0.94, "Si": 0.0, "Hf": 0.03, "Yb": 0.01, "Ga": 0.02}, "lowest_empty_state_shares": {"O": 0.37, "Si": 0.03, "Hf": 0.22, "Yb": 0.08, "Ga": 0.3}, "threshold_shift_V": -0.372, "largest_force_left_eV_per_angstrom": 0.096, "dopants": {"Ga": {"effective_coordination_number": 4.14, "oxygen_bond_angstrom": 1.881, "share_of_its_oxygens_on_Si": 0.64, "share_of_its_oxygens_on_Hf": 0.36}, "Yb": {"effective_coordination_number": 5.14, "oxygen_bond_angstrom": 2.209, "share_of_its_oxygens_on_Si": 0.56, "share_of_its_oxygens_on_Hf": 0.5}}, "Si_O_Si_bridges": 39, "oxygens_on_one_Si": 18, "O_O_bonds": 0}, "structure_from_the_learned_potentials": {"cell_angstrom": [10.5, 10.5, 29.0], "elements": "O O Si O Si Si Si O O O O Si O O O O O O O Si O Si O Si O Si Si O O Si O Si O O O O O Si O O Si O Si Si O O Si O O O O Si Si O O O Si O Si O O O O O O O O Si O Si Si O O O O O Hf O O Hf Hf Hf O O Hf O O O O O Hf O O Hf Hf Hf Hf O O O O O Hf O Hf O O O Hf O O O O O O O Hf Hf Hf Hf Hf O Hf Hf O O O O O O Hf O O Hf O O O Hf O O Hf O O O O O O Yb Ga Yb Yb Ga O O Yb Ga O O Ga O O O O O", "tags": "10101110010010010110101010010010010000111011101000000100111001110110001011212111111121122221121212111121122121122222111111212111111121111221111111111111111111111111", "positions_angstrom": [[3.604, 1.557, 9.969], [4.858, 1.587, 7.525], [4.887, 6.714, 9.408], [4.294, 5.002, 6.603], [7.675, 2.817, 12.218], [2.877, 2.155, 11.326], [9.281, 9.686, 14.066], [9.667, 4.363, 6.008], [8.791, 8.791, 8.151], [3.24, 3.73, 11.672], [9.619, 6.216, 7.671], [8.195, 3.984, 6.628], [3.944, 5.687, 10.196], [8.882, 0.385, 5.056], [7.023, 5.058, 6.272], [7.573, 3.372, 10.701], [2.601, 3.229, 5.792], [1.349, 1.677, 11.369], [7.539, 9.137, 11.343], [2.325, 1.642, 5.892], [9.73, 6.611, 12.273], [7.65, 1.052, 5.902], [1.99, 8.765, 12.388], [9.894, 7.629, 8.407], [2.455, 0.749, 15.136], [5.708, 5.776, 6.86], [1.197, 8.036, 6.132], [10.008, 4.562, 10.245], [0.794, 8.129, 7.729], [0.125, 5.529, 6.577], [5.706, 7.58, 10.466], [8.999, 10.402, 8.157], [2.305, 1.253, 7.496], [1.638, 5.884, 11.583], [0.942, 1.291, 5.15], [7.701, 0.554, 7.454], [5.988, 5.991, 8.448], [3.509, 1.893, 8.402], [6.942, 6.935, 12.877], [5.21, 8.921, 12.614], [3.149, 5.358, 11.558], [0.524, 9.231, 5.279], [6.366, 8.121, 11.842], [3.56, 10.108, 15.633], [3.922, 6.265, 12.769], [8.339, 3.732, 8.225], [10.032, 3.72, 14.183], [3.242, 3.494, 8.412], [4.696, 9.592, 6.968], [5.389, 7.23, 6.198], [7.774, 2.646, 5.849], [4.857, 0.524, 6.267], [4.173, 8.086, 6.876], [3.47, 9.745, 17.224], [3.883, 7.493, 8.37], [3.593, 0.827, 5.283], [8.437, 4.318, 9.73], [3.515, 8.744, 14.829], [9.632, 6.1, 10.726], [1.544, 5.079, 7.237], [6.196, 0.616, 5.369], [9.68, 9.968, 12.43], [10.029, 5.307, 14.558], [10.234, 7.385, 9.957], [0.556, 6.672, 5.511], [9.056, 0.245, 9.788], [3.51, 1.312, 12.599], [10.387, 0.167, 5.636], [2.803, 8.039, 6.015], [2.924, 4.26, 7.007], [8.515, 10.414, 11.302], [10.269, 0.291, 7.247], [5.059, 2.673, 20.367], [8.44, 0.937, 21.138], [6.055, 4.393, 22.12], [4.002, 2.984, 17.734], [1.78, 6.139, 23.097], [4.962, 6.095, 20.77], [8.493, 0.797, 17.198], [1.78, 6.256, 19.193], [0.398, 7.146, 16.06], [0.71, 1.683, 15.898], [1.101, 0.894, 17.669], [8.476, 7.875, 21.163], [9.466, 0.89, 22.875], [1.829, 6.16, 17.15], [2.658, 9.631, 21.308], [6.054, 0.892, 22.127], [8.252, 2.64, 23.221], [3.11, 7.891, 23.058], [6.943, 6.145, 21.502], [4.048, 3.95, 14.705], [6.381, 3.207, 13.132], [1.781, 9.636, 23.1], [4.003, 7.881, 21.24], [6.944, 2.641, 21.502], [1.923, 2.537, 18.776], [8.25, 6.135, 23.217], [7.77, 6.18, 19.483], [5.63, 7.301, 18.655], [2.862, 0.814, 19.394], [0.619, 7.851, 19.548], [9.467, 4.391, 22.862], [10.231, 2.638, 19.137], [6.816, 6.622, 17.316], [3.106, 0.888, 23.048], [0.029, 2.632, 22.158], [4.987, 0.387, 15.334], [6.944, 9.642, 21.505], [8.438, 4.327, 21.128], [2.531, 6.229, 21.21], [8.249, 9.636, 23.228], [0.028, 6.138, 22.161], [0.028, 9.636, 22.17], [6.053, 7.892, 22.129], [0.741, 4.386, 23.935], [3.969, 4.373, 21.176], [3.891, 0.878, 21.18], [6.908, 0.134, 16.179], [5.832, 2.522, 18.132], [8.877, 4.374, 19.162], [7.479, 5.416, 14.99], [9.466, 7.891, 22.87], [9.121, 8.099, 19.219], [3.108, 4.392, 23.047], [1.564, 3.258, 16.88], [6.425, 8.779, 16.791], [3.194, 8.094, 19.221], [7.833, 10.223, 14.471], [2.765, 4.442, 19.368], [5.049, 9.142, 18.399], [5.053, 9.64, 20.451], [0.74, 0.891, 23.944], [8.987, 0.977, 19.096], [8.882, 7.28, 17.325], [7.496, 2.616, 19.438], [0.019, 5.356, 19.081], [1.78, 2.638, 23.095], [0.739, 7.885, 23.942], [5.796, 0.599, 18.044], [1.653, 9.564, 18.623], [2.592, 2.616, 21.217], [7.617, 9.563, 19.494], [10.196, 9.962, 19.272], [1.474, 7.061, 14.466], [10.469, 0.092, 14.693], [6.458, 2.432, 16.094], [4.761, 2.127, 14.08], [8.581, 6.464, 13.8], [3.303, 4.637, 16.549], [1.472, 0.354, 12.965], [3.629, 8.209, 13.109], [9.393, 8.086, 14.49], [0.87, 2.826, 14.106], [5.465, 5.433, 14.135], [1.033, 7.162, 12.728], [7.473, 4.482, 17.576], [0.914, 8.766, 16.95], [7.728, 3.768, 15.876], [5.198, 5.888, 16.252], [7.822, 1.213, 11.987], [8.984, 3.483, 12.945], [8.079, 5.882, 10.178], [9.354, 2.971, 15.533]]}, "structure_after_r2SCAN": {"cell_angstrom": [10.5, 10.5, 29.0], "elements": "O O Si O Si Si Si O O O O Si O O O O O O O Si O Si O Si O Si Si O O Si O Si O O O O O Si O O Si O Si Si O O Si O O O O Si Si O O O Si O Si O O O O O O O O Si O Si Si O O O O O Hf O O Hf Hf Hf O O Hf O O O O O Hf O O Hf Hf Hf Hf O O O O O Hf O Hf O O O Hf O O O O O O O Hf Hf Hf Hf Hf O Hf Hf O O O O O O Hf O O Hf O O O Hf O O Hf O O O O O O Yb Ga Yb Yb Ga O O Yb Ga O O Ga O O O O O", "tags": "10101110010010010110101010010010010000111011101000000100111001110110001011212111111121122221121212111121122121122222111111212111111121111221111111111111111111111111", "positions_angstrom": [[3.617, 1.51, 9.95], [4.858, 1.587, 7.525], [4.856, 6.667, 9.397], [4.294, 5.002, 6.603], [7.607, 2.682, 12.175], [2.825, 2.062, 11.284], [9.232, 9.453, 14.001], [9.667, 4.363, 6.008], [8.791, 8.791, 8.151], [3.159, 3.64, 11.608], [9.619, 6.216, 7.671], [8.195, 3.984, 6.628], [3.922, 5.587, 10.12], [8.882, 0.385, 5.056], [7.023, 5.058, 6.272], [7.531, 3.27, 10.671], [2.601, 3.229, 5.792], [1.303, 1.568, 11.266], [7.495, 9.016, 11.318], [2.325, 1.642, 5.892], [9.704, 6.454, 12.262], [7.65, 1.052, 5.902], [1.942, 8.663, 12.396], [9.894, 7.629, 8.407], [2.376, 0.468, 15.066], [5.708, 5.776, 6.86], [1.197, 8.036, 6.132], [9.987, 4.478, 10.232], [0.794, 8.129, 7.729], [0.125, 5.529, 6.577], [5.632, 7.499, 10.501], [8.999, 10.402, 8.157], [2.305, 1.253, 7.496], [1.606, 5.842, 11.442], [0.942, 1.291, 5.15], [7.701, 0.554, 7.454], [5.988, 5.991, 8.448], [3.509, 1.893, 8.402], [6.892, 6.8, 12.861], [5.176, 8.82, 12.639], [3.096, 5.26, 11.463], [0.524, 9.231, 5.279], [6.328, 8.017, 11.861], [3.471, 9.827, 15.568], [3.878, 6.11, 12.702], [8.339, 3.732, 8.225], [9.989, 3.474, 14.142], [3.242, 3.494, 8.412], [4.696, 9.592, 6.968], [5.389, 7.23, 6.198], [7.774, 2.646, 5.849], [4.857, 0.524, 6.267], [4.173, 8.086, 6.876], [3.384, 9.469, 17.156], [3.883, 7.493, 8.37], [3.593, 0.827, 5.283], [8.41, 4.246, 9.743], [3.468, 8.432, 14.817], [9.62, 6.02, 10.696], [1.544, 5.079, 7.237], [6.196, 0.616, 5.369], [9.639, 9.82, 12.382], [9.989, 5.054, 14.554], [10.195, 7.341, 9.96], [0.556, 6.672, 5.511], [9.03, 0.2, 9.793], [3.425, 1.204, 12.558], [10.387, 0.167, 5.636], [2.803, 8.039, 6.015], [2.924, 4.26, 7.007], [8.467, 10.296, 11.277], [10.269, 0.291, 7.247], [4.973, 2.301, 20.224], [8.352, 0.566, 20.973], [5.968, 4.021, 21.943], [3.938, 2.599, 17.612], [1.694, 5.767, 22.92], [4.877, 5.719, 20.622], [8.385, 0.477, 17.069], [1.667, 5.905, 19.068], [0.345, 6.823, 15.957], [0.628, 1.388, 15.852], [1.01, 0.571, 17.59], [8.382, 7.506, 21.0], [9.379, 0.518, 22.698], [1.75, 5.819, 17.046], [2.573, 9.263, 21.148], [5.967, 0.52, 21.951], [8.165, 2.268, 23.045], [3.023, 7.519, 22.882], [6.856, 5.773, 21.325], [3.988, 3.697, 14.628], [6.308, 3.074, 13.088], [1.694, 9.264, 22.924], [3.921, 7.504, 21.075], [6.857, 2.269, 21.326], [1.896, 2.188, 18.664], [8.163, 5.762, 23.04], [7.667, 5.803, 19.331], [5.559, 6.988, 18.568], [2.793, 0.458, 19.272], [0.539, 7.507, 19.449], [9.381, 4.019, 22.685], [10.124, 2.303, 18.992], [6.74, 6.291, 17.24], [3.019, 0.516, 22.871], [-0.058, 2.26, 21.982], [4.906, 0.085, 15.263], [6.857, 9.27, 21.328], [8.347, 3.96, 20.967], [2.452, 5.853, 21.054], [8.162, 9.264, 23.051], [-0.059, 5.766, 21.984], [-0.059, 9.264, 21.993], [5.966, 7.52, 21.952], [0.654, 4.013, 23.758], [3.894, 4.009, 21.021], [3.824, 0.507, 21.031], [6.811, -0.228, 16.063], [5.777, 2.175, 17.968], [8.791, 4.004, 19.013], [7.412, 5.171, 14.909], [9.379, 7.519, 22.694], [9.061, 7.761, 19.085], [3.021, 4.02, 22.87], [1.517, 2.936, 16.793], [6.348, 8.425, 16.665], [3.111, 7.735, 19.081], [7.754, 9.947, 14.359], [2.711, 4.11, 19.197], [4.972, 8.808, 18.272], [4.963, 9.279, 20.311], [0.654, 0.519, 23.767], [8.918, 0.639, 18.947], [8.812, 6.937, 17.212], [7.406, 2.249, 19.293], [-0.083, 5.013, 18.96], [1.693, 2.265, 22.918], [0.652, 7.513, 23.765], [5.734, 0.257, 17.909], [1.575, 9.222, 18.522], [2.503, 2.263, 21.048], [7.522, 9.197, 19.342], [10.095, 9.604, 19.117], [1.434, 6.794, 14.393], [10.399, -0.155, 14.659], [6.374, 2.105, 15.93], [4.743, 1.875, 14.054], [8.526, 6.252, 13.756], [3.247, 4.317, 16.496], [1.38, 0.271, 12.901], [3.592, 8.043, 13.062], [9.358, 7.864, 14.437], [0.778, 2.507, 14.011], [5.387, 5.186, 14.05], [0.998, 7.048, 12.675], [7.362, 4.115, 17.461], [0.851, 8.431, 16.871], [7.635, 3.472, 15.734], [5.146, 5.547, 16.188], [7.752, 1.08, 11.972], [8.917, 3.323, 12.914], [8.052, 5.805, 10.188], [9.3, 2.708, 15.475]]}, "run_times": ["melt and quench of 2 cells with the learned potential PET-MAD, 64 runs (164 atoms): 2,583 to 5,877 s each on 4 vCPUs (AMD EPYC, Intel Xeon).", "r²SCAN relaxation in VASP, 128 runs (164 atoms): 961 to 6,635 s each on 16 vCPUs (AMD EPYC, Intel Xeon).", "HSE06 single point in VASP, 4 runs (164 atoms): 1,147 to 1,885 s each on 16 vCPUs (AMD EPYC, Intel Xeon)."]}